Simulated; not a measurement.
{"formula": "Hg(SeH)Br", "space_group": "Cm", "property": "spin–orbit splittings at the band edges", "method": {"name": "r²SCAN with spin–orbit coupling", "program": "dft", "known_error": "In our tests on 11 semiconductors with no atom heavier than tellurium, r²SCAN's split-off energies were typically 5% under the measured ones (in Carrier and Wei, arXiv:cond-mat/0403409), while its gaps are usually too narrow, and its spin splittings have had only one test against measurement (Sakano et al., arXiv:1205.3005)."}, "notes": ["The bands, and so the gap, were made self-consistent with spin–orbit coupling, with no atom moved.", "Coordinates of k are in the reciprocal axes of the conventional cell.", "The remaining notes are on the crystal's structure and ground state.", "The gap in r²SCAN+rVV10 is typically 20 to 30% too narrow, by our tests."], "structure": {"cell": {"a": 7.767, "b": 4.181, "c": 7.368, "beta": 123.69}, "sites": [["Hg", "2a", 0, 0, 0], ["H", "2a", 0.3022, 0, 0.607], ["Se", "2a", 0.2733, 0, 0.7905], ["Br", "2a", 0.3781, 0, 0.3236]], "relaxed_in": "r²SCAN+rVV10", "starting_structure": "a calculated one from the Alexandria database"}, "values": {"r²SCAN_gap_without_the_coupling_eV": 1.5, "r²SCAN_gap_with_the_coupling_eV": 1.5, "valence_top_at": "zone-boundary point k = (1, 0, −1)", "conduction_bottom_at": "Γ", "valence_spin_splitting_meV": 0, "valence_spin_splitting_coefficient_α_eV_Å": 0.2, "conduction_spin_splitting_meV": 0, "conduction_spin_splitting_coefficient_α_eV_Å": 0.28}, "ground_state": {"method": "r²SCAN+rVV10", "program": "dft", "energy_above_hull_meV_per_atom": 72, "magnetic_order": "none"}, "notes_on_the_results": {"notes": ["Without the coupling, neither edge is a threefold level that lies clear of the other bands, so no split-off energy is given.", "Spins at the valence edge: the band's two branches lie within 1 meV of each other. Near the zone-boundary point k = (1, 0, −1) they part by 2αk, with a linear coefficient α of 0.20 eV Å along [0 1 0] and next to nothing across it. The spins keep mostly to one axis, along [3 0 −1]. Their component along it makes up 97% of their squared length, with each direction of k weighted by its splitting squared. Rashba's pattern makes up 58% of the spins' squared length, with the same weights.", "Spins at the conduction edge: the band's two branches lie within 1 meV of each other. Near Γ they part by 2αk, with a linear coefficient α of 0.28 eV Å along [0 1 0], 0.07 along [1 0 1], and next to nothing at right angles to both. The spins keep mostly to one axis, along [1 0 −1]. Their component along it makes up 94% of their squared length, with each direction of k weighted by its splitting squared. Rashba's pattern makes up 52% of the spins' squared length, with the same weights."]}, "run_times": {"this_property": ["r²SCAN single point, 2 runs (4 atoms): 7 s (108 k-points) and 14 s (405 k-points) on 4 vCPUs (Intel Xeon).", "r²SCAN single point with band energies, 2 runs (4 atoms, 108 k-points): 7 s (bands at 21 k-points) and 13 s (bands at 173 k-points) on 4 vCPUs (Intel Xeon).", "r²SCAN+SOC single point with band energies (4 atoms, 108 k-points, with a search for the band edges over many further k-points): 10 s on 16 vCPUs (Intel Xeon).", "Together these used 5.4 vCPU-minutes."]}}